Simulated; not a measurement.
{"formula": "Hf2ZrPt", "space_group": "P4/mmm", "property": "Bader charges", "method": {"name": "r²SCAN, with Bader's analysis of the density", "program": "our DFT code", "known_error": "In our tests on over 100 crystals, our DFT code's and VASP's mean charges of an element differed by 0.01 e in the median, and by about 0.3 e at most, in perchlorates, where our DFT code's match a calculation with all the electrons."}, "notes": ["A Bader charge is not an oxidation state: in a salt it's usually smaller, and in an alloy it also counts how the atoms share the space.", "Our own script averages the atoms' charges, and gives any maximum of the density on a bond between two like atoms of a non-metal or metalloid to those atoms.", "Electrons between the atoms, as in an electride, count as an atom's unless the density has a maximum there.", "The values leave out spin–orbit coupling."], "values": {"mean_charges_e": {"Hf": 0.73, "Zr": 0.46, "Pt": -1.92}, "mean_basin_volumes_Å3": {"Hf": 18.4, "Zr": 19.4, "Pt": 24.5}}, "structure": {"cell": {"a": 3.324, "c": 7.306}, "sites": [["Hf", "2g", 0, 0, 0.2778], ["Zr", "1c", 0.5, 0.5, 0], ["Pt", "1d", 0.5, 0.5, 0.5]], "relaxed_in": "r²SCAN", "starting_structure": "a calculated one from the Alexandria database"}, "ground_state": {"method": "r²SCAN", "program": "our DFT code", "energy_above_hull_meV_per_atom": 74, "magnetic_order": "none"}, "run_times": {"this_property": ["Our DFT code, r²SCAN single point with Bader charges (4 atoms, 2,700 k-points): 25 s on 4 vCPUs (AMD EPYC)."]}}